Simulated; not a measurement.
{"formula": "C2H8N2S2Zn2", "space_group": "Pbca", "property": "band gap", "method": {"name": "HSE06, without phonons or spin–orbit coupling, but for the values that name the coupling", "program": "dft", "known_error": "In our tests on crystals other than halides to which it gave 4 to 6 eV, HSE06 missed 14 measured band gaps by 0.4 eV on average, nearly always too narrow, and 28 edges of absorption by as much, either way."}, "values": {"band_gap_eV": 4.5, "gap_type": "direct", "valence_top_at": "Γ", "conduction_bottom_at": "Γ", "least_direct_gap_eV": 4.5, "band_gap_with_spin_orbit_eV": 4.49}, "structure": {"cell": {"a": 6.156, "b": 17.115, "c": 6.311}, "sites": [["N", "8c", -0.0103, 0.1093, 0.0512], ["H", "8c", 0.0531, 0.5385, 0.7131], ["H", "8c", 0.0367, 0.6114, 0.2889], ["H", "8c", 0.1522, 0.12, 0.029], ["H", "8c", 0.2412, 0.5224, 0.507], ["Zn", "8c", 0.1564, 0.7044, 0.5999], ["C", "8c", 0.0694, 0.5335, 0.5407], ["S", "8c", 0.0255, 0.6836, 0.9413]], "relaxed_in": "r²SCAN+rVV10", "starting_structure": "a measured one from the Crystallography Open Database"}, "ground_state": {"method": "r²SCAN+rVV10", "program": "dft", "energy_above_hull_meV_per_atom": 50, "band_gap_eV": 3.67, "magnetic_order": "none"}, "notes_on_the_results": {"notes": ["The gap with spin–orbit coupling is HSE06's, less the 0.01 eV that the coupling takes from the gap in r²SCAN on this structure."]}, "run_times": {"this_property": ["HSE06 single point with band energies (64 atoms, 12 k-points, bands at 4 k-points): 26 s on 32 vCPUs (Intel Xeon).", "r²SCAN single point, 2 runs (64 atoms): 8 s (18 k-points) and 14 s (60 k-points) on 16 vCPUs (AMD EPYC).", "r²SCAN single point with band energies, 2 runs (64 atoms, 18 k-points): 9 s (bands at 4 k-points) and 19 s (bands at 36 k-points) on 16 vCPUs (AMD EPYC).", "r²SCAN+SOC single point with band energies (64 atoms, 18 k-points, with a search for the band edges over many further k-points): 30 s on 16 vCPUs (AMD EPYC).", "Together these used 35 vCPU-minutes.", "Of these, the runs added for a study of the band edges with spin–orbit coupling (methods run: r²SCAN, r²SCAN+SOC) used 21 vCPU-minutes.", "A calculation may also rest on runs that weren't added for it."]}}